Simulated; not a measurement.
{"formula": "C14H18N2Ni2O14", "space_group": "P-1", "property": "Bader charges", "method": {"name": "r²SCAN+U+rVV10 (U = 2.4 eV on Ni), with Bader's analysis of the density", "program": "our DFT code", "known_error": "In our tests on over 100 crystals, our DFT code's and VASP's mean charges of an element differed by 0.01 e in the median, and by about 0.3 e at most, in perchlorates, where our DFT code's match a calculation with all the electrons."}, "notes": ["Sites are numbered by element in the order of the structure's list, and are given only where an element's atoms differ by 0.05 e or more.", "A Bader charge is not an oxidation state: in a salt it's usually smaller, and in an alloy it also counts how the atoms share the space.", "Our own script averages the atoms' charges, and gives any maximum of the density on a bond between two like atoms of a non-metal or metalloid to those atoms.", "The remaining notes are on the crystal's structure and ground state.", "In our tests on oxides of divalent Mn or Ni, the gap in r²SCAN with a U was mostly too narrow, by up to 1.8 eV.", "r²SCAN+U+rVV10 can choose the wrong magnetic order, or give one to a crystal that really has none."], "structure": {"cell": {"a": 7.171, "b": 7.906, "c": 9.242, "alpha": 97.19, "beta": 101.98, "gamma": 115.99}, "sites": [["N", "2i", 0.1719, 0.0687, 0.44], ["H", "2i", 0.0025, 0.1868, 0.7293], ["H", "2i", 0.1885, 0.0228, 0.8951], ["H", "2i", 0.2263, 0.6956, 0.5318], ["H", "2i", 0.3165, 0.315, 0.6188], ["H", "2i", 0.3183, 0.5952, 0.4225], ["H", "2i", 0.3356, 0.4921, 0.985], ["H", "2i", 0.3861, 0.8516, 0.3397], ["H", "2i", 0.4197, 0.1674, 1.0011], ["H", "2i", 0.5011, 0.9236, 0.2113], ["Ni", "2i", 0.3967, 0.1798, 0.3251], ["C", "2i", 0.0019, 0.1046, 0.6261], ["C", "2i", 0.0897, 0.4183, 0.0998], ["C", "2i", 0.1015, 0.5789, 0.8928], ["C", "2i", 0.1747, 0.1742, 0.5658], ["C", "2i", 0.1891, 0.4965, 0.9928], ["C", "2i", 0.1892, 0.3241, 0.1968], ["C", "2i", 0.2095, 0.6597, 0.7769], ["O", "2i", 0.0983, 0.6737, 0.6601], ["O", "2i", 0.1329, 0.148, 0.1476], ["O", "2i", 0.3368, 0.1021, 0.8943], ["O", "2i", 0.3426, 0.424, 0.3194], ["O", "2i", 0.3449, 0.721, 0.4825], ["O", "2i", 0.391, 0.9235, 0.2603], ["O", "2i", 0.4096, 0.7054, 0.806]], "relaxed_in": "r²SCAN+U+rVV10 (U = 2.4 eV on Ni)", "starting_structure": "a measured one from the Crystallography Open Database"}, "values": {"mean_charges_e": {"N": -1.31, "H": 0.46, "Ni": 1.36, "C": 0.65, "O": -1.26}, "charges_of_unlike_sites_e": {"H1": 0.12, "H2": 0.62, "H3": 0.65, "H4": 0.14, "H5": 0.65, "H6": 0.08, "H7": 0.64, "H8": 0.63, "H9": 0.66, "C1": 0.57, "C2": -0.02, "C3": 0.0, "C4": 0.57, "C5": 0.0, "C6": 1.72, "C7": 1.73}, "mean_basin_volumes_Å3": {"N": 12.5, "H": 3.2, "Ni": 9.2, "C": 8.4, "O": 16.3}}, "ground_state": {"method": "r²SCAN+U+rVV10", "program": "our DFT code", "energy_above_hull_meV_per_atom": 135, "magnetic_order": "antiferromagnetic"}, "run_times": {"this_property": ["Our DFT code, r²SCAN+U+rVV10 single point with Bader charges (50 atoms, 100 k-points, spin-polarised): 5.6 min on 16 vCPUs (Intel Xeon)."]}}